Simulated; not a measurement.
{"formula": "NaSn(BF4)F2", "space_group": "P1", "property": "refractive index and optical absorption", "method": {"name": "r²SCAN by independent particles, moved to HSE06's gap, without excitons, local fields, phonons or spin–orbit coupling", "program": "dft", "known_error": "In our tests on 54 crystals with direct gaps over 1.2 eV, it missed the refractive index measured below the gap by 3% on average, while Abbe numbers were about a quarter too high, and absorption near the edge was often only half the measured."}, "notes": ["The onsets rest on HSE06's gap, which is too narrow in such halides, and leave out excitons, which lower a real edge and so take back part of that error. In our tests on five, that gap lay from 1.5 eV under the measured edge of absorption to 0.3 above it.", "Coordinates of k are in the reciprocal axes of the conventional cell.", "The remaining notes are on the crystal's structure and ground state.", "The gap of a halide in r²SCAN is typically 25 to 35% too narrow, by our tests."], "caution": "Some of these results are doubtful; see the notes after them.", "structure": {"cell": {"a": 4.649, "b": 4.711, "c": 6.302, "alpha": 66.26, "beta": 76.85, "gamma": 87.53}, "sites": [["Na", "1a", 0, 0, 0], ["Sn", "1a", 0.57, 0.6278, 0.7371], ["B", "1a", 0.1006, 0.3464, 0.3638], ["F", "1a", 0.0389, 0.0821, 0.3316], ["F", "1a", 0.1896, 0.2642, 0.5764], ["F", "1a", 0.3221, 0.5393, 0.1709], ["F", "1a", 0.5452, 0.151, 0.898], ["F", "1a", 0.8439, 0.5178, 0.3732], ["F", "1a", 0.9374, 0.5821, 0.8785]], "relaxed_in": "r²SCAN", "starting_structure": "a calculated one from the Alexandria database"}, "values": {"refractive_index_at_long_wavelengths": 1.53, "electronic_permittivity": 2.35, "refractive_index_at_589_nm": 1.55, "refractive_index_at_589_nm_by_polarisation": {"at 51° from c": 1.53, "at 45° from c": 1.56, "at 34° from a": 1.57}, "birefringence_at_long_wavelengths": 0.031, "birefringence_at_589_nm": 0.036, "abbe_number": 37, "onset_of_direct_absorption_at_1_per_μm_eV": 6.28, "onset_above_band_gap_eV": 0.64, "onset_of_direct_absorption_at_10_per_μm_eV": 6.34, "direct_absorption_at_589_nm_per_μm": 0, "efficiency_of_an_ideal_solar_cell_0.5_μm_thick_by_direct_absorption_percent": 0.0}, "ground_state": {"method": "r²SCAN", "program": "dft", "energy_above_hull_meV_per_atom": 48, "magnetic_order": "none"}, "notes_on_the_results": {"notes": ["Every transition is moved up by 0.78 eV, which makes the least direct gap 6.28 eV, as in HSE06. The band gap in HSE06 is 5.64 eV, and without phonons nothing is absorbed between the two.", "The transition across r²SCAN's least direct gap, at the zone-boundary point k = (0.5, 0, 0), is allowed: its Kane energy 2|p|²/m is 3.02 eV, as a mean over polarisations.", "Some polarisation reaches 1 per μm at 6.28 eV, and at 6.38 eV all of them do, a spread of 0.10 eV. The first polarisation lies nearly perpendicular to the bc plane and the last at 52° from c, 86° apart.", "Up to 13 eV, the mean ε₂, smoothed by 0.1 eV, has 5 peaks, of which the lowest in energy and the most prominent are 5.6 at 6.6 eV, 1.5 at 8.0 eV, 1.5 at 9.0 eV and 1.4 at 10.6 eV.", "Spin–orbit coupling, which is left out, narrows the least direct gap by 0.07 eV, and may move the onsets by as much."]}, "run_times": {"this_property": ["HSE06 single point with band energies (9 atoms, 48 k-points, bands at 6 k-points): 14 s on 16 vCPUs (Intel Xeon).", "r²SCAN single point with independent-particle optics (9 atoms, 144 k-points, 72-point k-mesh for the optics, 63 bands, k·p interpolation between the k-points): 68 s on 4 vCPUs (Intel Xeon).", "r²SCAN single point with independent-particle optics (9 atoms, 144 k-points, 1 k-point for the optics, 19 empty bands): 40 s on 4 vCPUs (Intel Xeon).", "Together these used 11 vCPU-minutes."]}}